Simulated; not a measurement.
{"formula": "CrNi14Ir", "space_group": "Amm2", "property": "relaxed structure and formation energy", "method": {"name": "r²SCAN", "program": "dft", "known_error": "On magnetic metals in our tests, it missed measured formation enthalpies by 0.08 eV per atom and volumes by 2% on average. Its competing phases and elements may have used any of our builds. Put on one zero, their energies agreed within 0.13 meV per atom in nine of ten, but about one magnetic run in fifty ended in another state."}, "notes": ["A learned potential took the relaxation's first steps, and DFT finished it. No distortion of lower symmetry was looked for, except any that an order of spins or orbitals brings, so the crystal may be unstable against one.", "The values with spin–orbit coupling rest on a further run, with no atom moved and the spins started along c. All the others leave it out.", "The hull is built from a list of measured and predicted phases of these elements, in the same method. Most of those were relaxed by a learned potential and then loosely by DFT, which in a few left the potential's cell as it was.", "In our tests the cohesive energies of 22 transition metals missed by 0.4 eV per atom on average, and a compound carries its elements' errors in proportion.", "The states at the Fermi level are averaged over about 0.1 eV.", "A label such as Ni1 counts that element's sites, in the structure's order.", "The formation energy is relative to antiferromagnetic bcc Cr, ferromagnetic fcc Ni and fcc Ir.", "Our list of phases has no other structure of this formula, so none was compared.", "r²SCAN puts the magnetic metals Cr, Fe and Co too low in energy beside many of their compounds, so one that has been made can seem unstable, most of all where that element is among its competing phases. In our tests, the formation energies of CoSb, Co₂P, Zr₂Co, HfCo₂, FeGe, FeSi and Cr₃Si lay about 0.1 to 0.2 eV per atom above measured ones, but those of Pt's alloys with Cr or Fe (CrPt₃, FePt, FePt₃ and Fe₃Pt) lay about as far below.", "r²SCAN can give a metal moments that are too large, or that the real one lacks, and can choose the wrong order."], "caution": "Some of these results are doubtful; see the notes after them.", "structure": {"cell": {"a": 8.169, "b": 4.963, "c": 8.666}, "sites": [["Cr", "2a", 0, 0, 0], ["Ni", "2b", 0.5, 0, 0.1651], ["Ni", "2b", 0.5, 0, 0.6648], ["Ni", "4c", 0.254, 0, 0.8311], ["Ni", "4c", 0.253, 0, 0.3296], ["Ni", "4d", 0, 0.251, 0.248], ["Ni", "4e", 0.5, 0.2514, 0.9141], ["Ni", "8f", 0.2555, 0.2479, 0.0813], ["Ir", "2a", 0, 0, 0.4974]], "relaxed_in": "r²SCAN", "before_relaxation": {"source": "a calculated one from the Alexandria database", "space_group": "Amm2", "cell": {"a": 8.209, "b": 5.01, "c": 8.744}, "sites": [["Cr", "2a", 0, 0, 0], ["Ni", "2b", 0.5, 0, 0.1668], ["Ni", "2b", 0.5, 0, 0.6675], ["Ni", "4c", 0.2503, 0, 0.8345], ["Ni", "4c", 0.2535, 0, 0.3328], ["Ni", "4d", 0, 0.25, 0.2497], ["Ni", "4e", 0.5, 0.2493, 0.9174], ["Ni", "8f", 0.2524, 0.2475, 0.0841], ["Ir", "2a", 0, 0, 0.4997]]}}, "values": {"formation_energy_eV_per_atom": 0.026, "energy_above_hull_meV_per_atom": 57, "cohesive_energy_eV_per_atom": 4.71, "band_gap_eV": 0.0, "states_at_fermi_level_per_eV_per_atom": 1.1, "unenhanced_sommerfeld_coefficient_mJ_per_K2_per_mol_of_atoms": 2.59, "density_g_per_cm3": 10.08, "volume_Å3_per_atom": 10.98, "magnetic_order": "ferromagnetic", "kind_of_order_is_decided_in_this_method": false, "net_moment_μB_per_formula_unit": 12.63, "formation_energy_with_spin_orbit_eV_per_atom": 0.024, "band_gap_with_spin_orbit_eV": 0.0, "states_at_fermi_level_with_spin_orbit_per_eV_per_atom": 1.09, "dimensions_of_bonding": 3, "is_polar": true, "nearest_neighbours_Å": {"Ni–Ni": 2.46, "Cr–Ir": 2.48}, "neighbours": {"Cr": "2 Ir at 2.48 Å and 10 Ni at 2.48 to 2.54 Å [anticuboctahedron]", "Ni1, Ni2 and Ni6": "12 Ni at 2.46 to 2.51 Å [anticuboctahedron]", "Ni3": "11 Ni at 2.47 to 2.52 Å and 1 Cr at 2.54 Å [cuboctahedron]", "Ni4": "11 Ni (1 at 2.47, 6 at 2.48 and 4 at 2.51 Å) and 1 Ir at 2.53 Å [cuboctahedron]", "Ni5": "8 Ni at 2.47 to 2.54 Å, 2 Cr at 2.48 and 2.51 Å and 2 Ir at 2.49 and 2.50 Å [anticuboctahedron]", "Ni7": "10 Ni at 2.46 to 2.54 Å, 1 Cr at 2.52 Å and 1 Ir at 2.54 Å [cuboctahedron]", "Ir": "2 Cr at 2.48 Å and 10 Ni at 2.49 to 2.54 Å [anticuboctahedron]"}, "lowest_mixture_of_other_formulas": [{"formula": "Ni", "share_of_atoms": 0.875}, {"formula": "CrIr", "space_group": "Pmma", "share_of_atoms": 0.125, "formation_energy_eV_per_atom": -0.249, "structure_is_by_analogy": true}], "energy_above_that_mixture_meV_per_atom": 57}, "notes_on_the_results": {"notes": ["The magnetic order is undecided, since the lowest states are too close to rank with confidence."]}, "run_times": {"relaxation_and_ground_state": ["The learned potential PET-OMat, first guess at the structure, which DFT may not use (16 atoms): 8 s on 4 vCPUs (AMD EPYC).", "r²SCAN single point, 2 runs (16 atoms): 37 s (180 k-points, light settings) and 51 s (48 k-points, spin-polarised) on 4 vCPUs (Intel Xeon).", "r²SCAN single point, 21 runs (spin-polarised): from 19 s (16 atoms, 180 k-points, light settings) to 3.7 min (16 atoms, 1,296 k-points) on 16 vCPUs, summing to 25 min.", "r²SCAN relaxation, 3 runs (spin-polarised): from 67 s (16 atoms, 256 k-points, 5 steps) to 14 min (32 atoms, 128 k-points, 6 steps) on 16 vCPUs (Intel Xeon), summing to 17 min.", "r²SCAN single point, 8 runs (32 atoms, spin-polarised): from 3.2 min to 44 min (both of those: 96 k-points, light settings) on 16 vCPUs (Intel Xeon), summing to 2.1 h.", "r²SCAN single point (32 atoms, 96 k-points, spin-polarised, light settings): 3.0 min on 32 vCPUs (Intel Xeon).", "r²SCAN single point, with its SCF unconverged, 2 runs (32 atoms, 96 k-points, spin-polarised, light settings): 4.0 to 11 min each on 16 vCPUs.", "r²SCAN relaxation (32 atoms, 128 k-points, spin-polarised, 6 steps): 25 min on 16 vCPUs (Intel Xeon).", "r²SCAN single point with band energies (16 atoms, 1,296 k-points, bands at 223 k-points, spin-polarised): 4.5 min on 16 vCPUs (Intel Xeon).", "r²SCAN single point with density of states (16 atoms, 108 k-points, 864-point k-mesh for the density of states, spin-polarised): 75 s on 16 vCPUs (Intel Xeon).", "r²SCAN+SOC single point with density of states (16 atoms, 108 k-points, 864-point k-mesh for the density of states): 3.9 min on 16 vCPUs (Intel Xeon).", "Together these used 60 vCPU-hours."]}}